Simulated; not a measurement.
{"formula": "TeO2", "space_group": "P4_12_12", "property": "point defect", "of": {"defect": "N on O's site"}, "method": {"name": "r²SCAN supercell at one k-point, searched from several starting structures in PBEsol, corrected for its size, and set against HSE06's band edges, with the energies of the states that are stable or nearly so from a larger supercell of 96 atoms", "program": "VASP 6.6.1, with our DFT code for the band edges and the permittivity, and pydefect 0.10.1 for the correction", "known_error": "Twenty-four acceptors' levels were 0.26 eV from measured ones on average, and mostly too deep; formation energies were 0.5 eV off for Schottky and Frenkel pairs, nearly all in halides, and a like calculation of neutral oxygen vacancies was 0.8 eV off; those tests had no larger supercell, with which 21 acceptors' error fell from 0.22 to 0.16 eV."}, "notes": ["N₂ and O₂ are taken as no richer than at 1000 K and 1 bar, and all else is at 0 K.", "The remaining notes are on the crystal's structure and ground state.", "The gap in r²SCAN is typically 20 to 30% too narrow, by our tests."], "caution": "Some of these results are doubtful; see the notes after them.", "structure": {"cell": {"a": 4.845, "c": 7.704}, "sites": [["Te", "4a", 0.0299, 0.0299, 0], ["O", "8b", 0.1389, 0.262, 0.184]], "relaxed_in": "r²SCAN", "starting_structure": "a calculated one from the Materials Project"}, "values": {"host_band_gap_eV": 4.16, "stable_charges": null, "transition_levels": [{"charges": "+3/+2", "above_valence_band_eV": 1.05, "below_conduction_band_eV": 3.11}, {"charges": "+2/+1", "above_valence_band_eV": null, "below_conduction_band_eV": null}, {"charges": "+1/-1", "above_valence_band_eV": null, "below_conduction_band_eV": null}], "formation_energy_with_fermi_level_at_valence_band_top_eV": {"+3": 0.01, "+2": 1.05, "+1": null, "0": 3.84, "-1": 5.09}, "formation_energy_with_fermi_level_in_mid_gap_eV": 3.01, "growth_for_these_energies": {"favours_the_defect": "most", "chemical_potentials_from_elements_at_0_K_eV": {"N": -1.03, "O": -1.58}, "in_equilibrium_with": ["N₂ gas at 1000 K and 1 bar", "elemental Te"]}, "unpaired_electrons": {"+3": 0, "+2": 1, "+1": 0, "-1": 0}, "capture_of_a_carrier": {"charge_before": 0, "captures": "electron", "zero_phonon_line_eV": 2.91, "relaxation_energy_eV": 1.05, "mean_phonon_energy_meV": 44, "huang_rhys_factor": 23.9, "classical_barrier_to_nonradiative_capture_eV": 0.83, "emission_peak_if_radiative_eV": 1.86, "emission_width_at_300_K_eV": 0.61}}, "ground_state": {"method": "r²SCAN", "program": "our DFT code", "energy_above_hull_meV_per_atom": 0, "magnetic_order": "none"}, "notes_on_the_results": {"notes": ["Charges from +3 to −1 were calculated, in a supercell of 48 atoms whose images lie 9.7 Å apart. There, at one mean-value k-point, away from Γ, VASP relaxed 60 defect structures with PBEsol, and then, with r²SCAN, the best at each charge that the defect held. A relaxation stops, often at its first step in the second functional, once it is predicted to gain under 4 meV more in the first or 8 meV in the second, and that gain is counted. One that runs out of steps may have up to 50 meV left. The size correction (after Kumagai and Oba) uses a static permittivity of 20 to 24 by axis. Each of two sites of O had its own search through the charges. The numbers here are for the site O, on which the defect costs least in r²SCAN, to within 0.05 eV, at a charge of +2.", "Aligned by the mean electrostatic potential, HSE06's valence-band top lies 0.50 eV below r²SCAN's, and its conduction-band bottom 0.25 eV above r²SCAN's, whose gap is 3.40 eV with the supercell's settings. These values leave out spin–orbit coupling, which narrows the ground state's gap by 0.09 eV. Unless it is said below, a deep level stays put while those edges move, so its depth changes by that edge's shift.", "With r²SCAN, VASP also relaxed the states that are stable or nearly so in a larger supercell, of 96 atoms whose images lie 12.4 Å apart, and corrected them likewise. That changed their energies by +0.24 eV at +3, +0.19 eV at +2, +0.07 eV at +1, −0.01 eV at 0 and +0.02 eV at −1. The results include those changes, while the structures, the relaxation that follows a capture and any other state's energy are the first cell's. Counting from the valence-band top, the first cell alone gave (+3/+2) at 1.10 eV; (+2/−1) at 1.40 eV. Not all of that is settled.", "At a charge of −1, it has 2 Te at 1.91 to 1.98 Å, where O had 2 Te at 1.88 to 2.13 Å. At a charge of +2, with one unpaired electron and 88% of the atoms' spin on one N and one O, it has 1 O at 1.31 Å, where O had 2 Te at 1.88 to 2.13 Å (of which 2 Te are now 2.09 to 2.33 Å away), and lies 0.3 Å off the site, and one O atom has moved 1.2 Å towards the defect's site. At a charge of +3, it has 1 O at 1.21 Å, where O had 2 Te at 1.88 to 2.13 Å (of which 2 Te are now 2.18 to 2.65 Å away), and lies 0.3 Å off the site, and one O atom has moved 1.4 Å towards the defect's site.", "At a charge of 0 the defect can capture an electron from the conduction-band bottom, which frees 2.91 eV. The atoms then move, by 3.2 amu^½ Å in mass-weighted distance, and give 1.05 eV to phonons, so the emission peaks at 1.86 eV. Of that relaxation, 0.35 eV is the correction for the cell's size, mostly for the ions' polarisation beyond it. The motion and its forces are only those within the cell. By the forces that set off that motion, the phonons' mean energy is 44 meV, and so the Huang–Rhys factor is 24. That makes the band 0.50 eV wide at half its height in the cold, and 0.61 eV at 300 K. The two states' parabolas cross 0.83 eV up, which is the classical barrier to capture without light. Any error in HSE06's gap passes into these energies. This capture is at the level (0/−1), 1.25 eV above the valence-band top and 2.91 eV below the conduction-band bottom. That isn't among the levels above, since the state at a charge of 0 misses being stable by 0.10 eV where it comes nearest. In that state, with one unpaired electron and 74% of the atoms' spin on one N, it has 2 Te at 2.01 to 2.10 Å, where O had 2 Te at 1.88 to 2.13 Å. Stiff modes rule the phonons' mean energy, so the Huang–Rhys factor is a lower bound. The electron is taken from its band's edge, though by this method it first traps itself in this crystal, by 0.48 eV, which would lower the zero-phonon line by as much. In our tests in GaN, this method's emission peaks were 0.15 to 0.9 eV too low.", "The levels on the other site are only for information, and are from r²SCAN's energies in the first supercell, counted from HSE06's valence-band top. On O it costs 0.01 eV less in mid-gap, and has (+3/+2) at 1.36 eV; (+2/−1) at 1.37 eV.", "The closed shell at a charge of +1 came out unstable beside a stable open one, from whose structure it wasn't started. So a lower form or spin of it may have been missed, and its energy and levels aren't settled.", "These numbers aren't settled, and are only for information. The charges that came out stable are +3, +2 and −1. With the Fermi level at the valence-band top, the formation energy came out at 2.71 eV at a charge of +1. Counted from the valence-band top, the runs put the level (+2/−1) at 1.34 eV.", "Its structure at a charge of +1 isn't described here, and may differ by bonds that are broken or made. Only the nearest neighbours are listed, so longer bonds may be left out. HSE06 often makes so wide a gap too narrow, by a few tenths of an eV or, in the widest, by over 2 eV, so levels may lie further from one edge or both than is given, and one just inside the true gap may be missed. The edges' error also passes into the formation energies of charged states, and of those with a shallow or localised carrier.", "Another form of this crystal is 1 meV per atom lower, so this one may be unstable to a distortion that this supercell can't hold.", "The remaining notes are on the crystal's structure and ground state.", "The crystal's relaxation began in space group P2_12_12_1 with 12 atoms in the primitive cell, and ended within 0.03 Å of the higher symmetry of space group P4_12_12."]}, "run_times": {"this_property": ["Our DFT code, r²SCAN single point, 2 runs (12 atoms): 14 s (75 k-points) and 18 s (216 k-points) on 4 vCPUs (AMD EPYC).", "Our DFT code, HSE06 single point with band energies (12 atoms, 32 k-points, bands at 3 k-points): 34 s on 16 vCPUs (AMD EPYC).", "Our DFT code, r²SCAN single point with band energies (12 atoms, 96 k-points, bands at 4 k-points): 7 s on 4 vCPUs (AMD EPYC).", "Our DFT code, r²SCAN DFPT Γ-point phonons, permittivity and Born charges with their ground state (12 atoms, 75 k-points, further k-points of its own for the field's response): 28 s on 16 vCPUs (AMD EPYC).", "pydefect, finite-size charge corrections, 66 runs: 2 to 3 s each on 4 vCPUs (AMD EPYC), summing to 2.5 min.", "Its runs, timed or not, include those on the perfect crystal, and any on an element, but not those behind its hull of competing phases."]}}